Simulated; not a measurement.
{"material": "amorphous Sn₄₃Ga₃₉In₁₈ oxide", "family": "amorphous oxide semiconductors", "design": {"base": "Sn", "second": "In", "second_percent": 18, "third": "Ga", "third_percent": 39, "fourth": null, "fourth_percent": 0}, "nominal_atomic_percent": {"Ga": 14.36, "In": 6.63, "O": 63.17, "Sn": 15.84}, "method": "One cell of this glass, which learned potentials quenched from the melt and DFT then relaxed. One cell's values scatter about the glass's. Springs kept the hot anions from pairing. So fast a quench leaves more disorder than a real glass has, and the composition may really crystallise or unmix. VASP then calculated the cells in r²SCAN+rVV10 at one k-point, without spin. A cell counts as relaxed if no force is over 0.15 eV/Å. A learned potential proposes how the ions follow a strain or a field, and directions in which it slides are pinned. That can leave one cell's modulus a fifth too high. The moduli are Voigt's averages, an upper bound. Neighbours are counted within 1.32 times the cation's usual distance to its three nearest anions, and their means are over the cations. The mean bond length averages each kind of bond's median. The formation energy is from the elements' crystals and molecules, whose runs had their own cutoff and k-meshes, with no correction. The electrons' responses are plain r²SCAN's. ε∞ is from our DFT code, by perturbation theory on a 3×3×3 mesh, with the cells as VASP had relaxed them. The ions' part of κ is VASP's, with Born charges from a finite field at one k-point. The spectrum is VASP's, of independent electrons on a 3×3×3 mesh, with the empty bands raised by HSE06's shift. Tauc's line is fitted where α is 30,000 to 200,000 per cm, and no gap is given where it ends well below the cells' lowest transitions. The index is at 633 nm, from our DFT code's ε∞, with that spectrum's dispersion.", "check_against_measurements": {"summary": "Against measurements on dense films and bulk glasses of oxides and oxynitrides, this method's mean error, and its root-mean-square error in a change, were: density 1% low and 5% (45 cases); Young's modulus 18% low and 21% (29 cases); index 1% high and 3% (34 cases); dielectric constant κ 3% low and 37% (76 cases); Tauc gap 13% low and 23% (31 cases, and 1 with no value). Over amorphous materials of all sorts, they were 1% high and 2% for 50 bond lengths, and 1% high and 13% for 53 coordination numbers. No formation energy or thermal conductivity was compared. Those cases had ε∞ from VASP's finite field at one k-point, so the index and κ with our DFT code's ε∞ haven't been compared with measurements.", "properties": {"density": {"bar": "met", "least_change_taken_as_resolved": "12%"}, "Young's modulus": {"bar": "missed, with an error in a change of 21% (23% among films), against a bar of 11% and 64% for predicting no change", "least_change_taken_as_resolved": "26%"}, "refractive index": {"bar": "missed, with an error in a change of 4.1% among films, against a bar of 3.5% and 19% for predicting no change", "least_change_taken_as_resolved": "7%"}, "dielectric constant κ": {"bar": "missed, with an error in a change of 37% (45% among films), against a bar of 15% and 90% for predicting no change", "least_change_taken_as_resolved": "57%"}, "mean bond length": {"bar": "missed, with an error in a change of 2.7% among films, against a bar of 2% and 22% for predicting no change", "least_change_taken_as_resolved": "4%"}, "mean coordination number": {"bar": "missed, with an error in a change of 13% (15% among films), against a bar of 10% and 69% for predicting no change", "least_change_taken_as_resolved": "17%"}}}, "atoms_in_the_cell": {"Ga": 14, "In": 6, "O": 62, "Sn": 16}, "density_g_per_cm3": 6.264, "youngs_modulus_gpa": 128.472, "mean_coordination": 5.444, "mean_bond_length_angstrom": 2.032, "formation_energy_ev_per_atom": -1.849, "static_dielectric_constant": 13.661, "refractive_index": 2.076, "bulk_modulus_gpa": 105.975, "shear_modulus_gpa": 49.49, "electronic_dielectric_constant": 4.127, "hse06_gap_between_levels_at_gamma_ev": 2.624, "failures": [], "structure_from_the_learned_potential": {"cubic_cell_side_angstrom": 10.675, "positions_angstrom": {"Ga": [[3.48, 5.018, 5.204], [9.568, 7.272, 7.687], [5.257, 5.532, 2.548], [2.8, 5.274, 0.246], [7.01, 5.457, 10.292], [1.129, 7.343, 5.638], [10.551, 0.564, 2.591], [9.854, 4.205, 8.808], [4.352, 7.901, 3.836], [10.24, 9.205, 10.598], [6.215, 3.196, 4.892], [2.19, 6.102, 7.982], [7.318, 8.594, 9.416], [4.323, 9.941, 1.687]], "In": [[9.805, 10.156, 5.514], [5.089, 0.338, 8.426], [8.346, 1.086, 10.545], [2.267, 1.247, 0.733], [5.233, 3.155, 0.805], [9.129, 7.514, 3.938]], "O": [[5.539, 1.531, 4.499], [9.7, 0.157, 7.704], [10.43, 1.215, 4.365], [0.536, 8.032, 1.054], [7.773, 8.068, 7.717], [3.539, 4.726, 8.131], [5.004, 10.403, 6.387], [3.515, 10.152, 10.615], [6.194, 5.903, 8.197], [3.588, 7.66, 7.64], [4.4, 2.292, 8.226], [2.587, 0.912, 4.696], [3.887, 6.06, 3.782], [2.497, 6.751, 9.823], [3.136, 3.344, 10.609], [4.672, 9.827, 3.638], [7.056, 0.862, 8.808], [0.64, 7.012, 3.823], [1.387, 1.628, 9.614], [9.797, 2.8, 6.473], [4.213, 1.315, 1.717], [6.012, 9.865, 1.03], [2.793, 3.37, 4.828], [1.674, 2.013, 7.148], [2.123, 5.788, 6.095], [0.22, 4.097, 4.535], [7.86, 0.328, 5.819], [7.625, 9.247, 3.605], [8.797, 7.499, 1.872], [8.146, 5.942, 4.803], [1.111, 10.087, 6.339], [8.929, 5.012, 10.287], [5.84, 7.266, 2.764], [9.707, 7.523, 9.648], [2.037, 2.658, 2.426], [8.343, 9.601, 10.512], [10.334, 9.484, 3.476], [9.586, 5.102, 2.297], [2.602, 8.444, 4.835], [1.024, 4.516, 8.802], [3.031, 10.345, 8.014], [0.825, 7.331, 7.526], [7.908, 3.318, 4.155], [10.136, 0.275, 0.767], [3.305, 8.329, 2.16], [6.229, 3.861, 9.732], [1.038, 9.464, 9.461], [5.136, 4.433, 5.835], [7.069, 3.144, 6.74], [7.179, 2.18, 1.2], [6.859, 4.897, 1.516], [6.857, 7.251, 10.625], [4.451, 5.278, 0.925], [1.652, 10.607, 2.229], [1.142, 5.252, 1.076], [5.144, 3.652, 3.103], [5.534, 8.97, 8.85], [9.126, 2.532, 9.088], [5.614, 8.075, 5.396], [9.846, 8.065, 5.872], [9.952, 2.506, 2.036], [9.334, 5.369, 7.415]], "Sn": [[3.775, 2.086, 3.564], [0.966, 0.297, 8.15], [2.507, 3.075, 8.679], [3.082, 10.079, 5.906], [10.033, 6.384, 0.675], [7.077, 8.422, 1.727], [5.485, 4.042, 7.846], [2.97, 8.678, 9.346], [6.287, 10.207, 4.803], [8.211, 3.584, 2.189], [9.055, 4.431, 5.574], [1.043, 2.373, 5.32], [1.418, 8.612, 2.786], [8.32, 1.633, 7.405], [5.673, 7.6, 7.299], [0.582, 3.997, 2.552]]}}, "structure_relaxed_by_dft": {"cubic_cell_side_angstrom": 10.649, "positions_angstrom": {"Ga": [[3.471, 5.015, 5.197], [9.542, 7.258, 7.662], [5.253, 5.522, 2.53], [2.799, 5.252, 0.227], [6.985, 5.444, 10.26], [1.115, 7.327, 5.624], [10.529, 0.568, 2.58], [9.838, 4.187, 8.797], [4.349, 7.88, 3.821], [10.219, 9.187, 10.568], [6.202, 3.203, 4.866], [2.18, 6.087, 7.965], [7.309, 8.575, 9.392], [4.297, 9.928, 1.681]], "In": [[9.764, 10.125, 5.48], [5.068, 0.329, 8.436], [8.323, 1.081, 10.532], [2.239, 1.259, 0.726], [5.225, 3.128, 0.8], [9.095, 7.46, 3.923]], "O": [[5.524, 1.526, 4.498], [9.659, 0.123, 7.716], [10.392, 1.218, 4.346], [0.544, 8.01, 1.046], [7.747, 8.057, 7.68], [3.544, 4.716, 8.117], [4.997, 10.371, 6.384], [3.515, 10.154, 10.563], [6.18, 5.889, 8.213], [3.58, 7.635, 7.601], [4.395, 2.279, 8.188], [2.571, 0.903, 4.677], [3.864, 6.043, 3.753], [2.495, 6.745, 9.801], [3.133, 3.316, 10.577], [4.644, 9.815, 3.639], [7.038, 0.838, 8.799], [0.637, 6.968, 3.792], [1.365, 1.634, 9.582], [9.787, 2.771, 6.475], [4.197, 1.313, 1.712], [5.993, 9.874, 1.027], [2.798, 3.356, 4.837], [1.673, 2.005, 7.124], [2.089, 5.757, 6.08], [0.212, 4.096, 4.54], [7.838, 0.334, 5.813], [7.613, 9.26, 3.594], [8.775, 7.485, 1.867], [8.095, 5.924, 4.839], [1.088, 10.064, 6.307], [8.909, 4.992, 10.274], [5.845, 7.259, 2.751], [9.662, 7.51, 9.619], [2.033, 2.669, 2.43], [8.313, 9.576, 10.531], [10.306, 9.458, 3.448], [9.559, 5.112, 2.314], [2.586, 8.419, 4.817], [1.035, 4.508, 8.783], [3.012, 10.325, 7.981], [0.823, 7.338, 7.522], [7.905, 3.305, 4.139], [10.144, 0.294, 0.745], [3.304, 8.302, 2.131], [6.23, 3.815, 9.708], [1.042, 9.439, 9.433], [5.14, 4.452, 5.829], [7.078, 3.149, 6.725], [7.161, 2.151, 1.227], [6.853, 4.887, 1.513], [6.83, 7.241, 10.61], [4.46, 5.254, 0.896], [1.664, 10.583, 2.228], [1.136, 5.234, 1.055], [5.136, 3.643, 3.103], [5.507, 8.934, 8.837], [9.108, 2.514, 9.085], [5.61, 8.048, 5.373], [9.812, 8.032, 5.844], [9.95, 2.522, 2.017], [9.313, 5.349, 7.403]], "Sn": [[3.766, 2.079, 3.558], [0.95, 0.297, 8.125], [2.508, 3.06, 8.645], [3.072, 10.055, 5.886], [10.005, 6.374, 0.673], [7.069, 8.432, 1.712], [5.485, 4.027, 7.83], [2.964, 8.663, 9.308], [6.269, 10.193, 4.796], [8.205, 3.577, 2.175], [9.016, 4.399, 5.58], [1.038, 2.365, 5.303], [1.419, 8.587, 2.778], [8.302, 1.614, 7.402], [5.661, 7.576, 7.279], [0.592, 4.021, 2.564]]}}, "run_times": ["r²SCAN response to a field in our DFT code, 4 runs (98 to 103 atoms): 28 to 34 s each on one H100."]}